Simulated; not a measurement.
{"formula": "La8GeSe3S4", "space_group": "R-3m", "property": "electric field gradients and quadrupole couplings", "method": {"name": "r²SCAN+rVV10", "program": "dft", "known_error": "In our tests on 74 crystals, 83 quadrupole couplings of various elements lay typically 10% from the measured ones, and within 25% four times in five, though small ones can be far off."}, "notes": ["The gradients are for atoms at rest. Vzz is the tensor's principal value of largest size. A coupling is the size of eQVzz/h, for the isotope's tabulated quadrupole moment Q (Stone, IAEA, INDC(NDS)-0833, 2021). A site's number counts its element's sites in the structure's order."], "caution": "Some of these results are doubtful; see the notes after them.", "values": {"sites": {"La1": {"Vzz_1e21_V_per_m2": 0.33, "asymmetry": 0.0, "Vzz_axis": "along c", "isotope": "139La", "quadrupole_coupling_size_MHz": 1.66, "highest_NQR_line_MHz": 0.355}, "La2": {"Vzz_1e21_V_per_m2": -5.06, "asymmetry": 0.02, "Vzz_axis": "along its bonds to Ge and S", "isotope": "139La", "quadrupole_coupling_size_MHz": 25.2, "highest_NQR_line_MHz": 5.4}, "Ge": {"Vzz_1e21_V_per_m2": -0.4, "asymmetry": 0.0, "isotope": "73Ge", "quadrupole_coupling_size_MHz": 1.88, "highest_NQR_line_MHz": 0.313}, "Se": {"Vzz_1e21_V_per_m2": -1.9, "asymmetry": 0.25}, "S1": {"Vzz_1e21_V_per_m2": -0.18, "asymmetry": 0.0, "isotope": "33S", "quadrupole_coupling_size_MHz": 0.309, "highest_NQR_line_MHz": 0.155}, "S2": {"Vzz_1e21_V_per_m2": -0.78, "asymmetry": 0.11, "isotope": "33S", "quadrupole_coupling_size_MHz": 1.32, "highest_NQR_line_MHz": 0.66}}}, "structure": {"cell": {"a": 8.49, "c": 20.772}, "sites": [["La", "6c", 0, 0, 0.2447], ["La", "18h", 0.1638, 0.8362, 0.0866], ["Ge", "3a", 0, 0, 0], ["Se", "9e", 0.5, 0, 0], ["S", "3b", 0, 0, 0.5], ["S", "9d", 0.5, 0, 0.5]], "relaxed_in": "r²SCAN+rVV10", "starting_structure": "a calculated one from the Alexandria database"}, "ground_state": {"method": "r²SCAN+rVV10", "program": "dft", "energy_above_hull_meV_per_atom": 12, "magnetic_order": "none"}, "notes_on_the_results": {"notes": ["At La1, a coarser mesh of k-points changes the gradient by 9%.", "At Ge, Se, S1 and S2, a coarser mesh of k-points may change the gradient by up to a quarter, or by 0.04 × 10²¹ V/m² where it is small."]}, "run_times": {"this_property": ["r²SCAN+rVV10 single point with electric field gradients, 2 runs (16 atoms): 16 s (6×6×6 k-mesh) and 20 s (432 k-points) on 16 vCPUs (AMD EPYC)."]}}